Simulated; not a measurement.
{"formula": "EuHgSn", "space_group": "P6_3mc", "property": "band gap", "method": {"name": "HSE06, without phonons or spin–orbit coupling", "program": "dft", "known_error": "In our tests HSE06 closed several narrow gaps, of up to 0.3 eV, and an optical one of 0.75 eV. A zero can also be false where the real crystal has a lower symmetry."}, "notes": ["The remaining notes are on the crystal's structure and ground state.", "r²SCAN puts Eu's filled 4f levels too high, which narrows the gap of a compound of divalent Eu or closes it, and its volume can be 5% too small.", "r²SCAN can choose the wrong magnetic order in a metal."], "caution": "The crystal's structure or ground state is in some doubt; see the notes after the results.", "structure": {"cell": {"a": 4.919, "c": 7.916}, "sites": [["Eu", "2a", 0, 0, 0], ["Hg", "2b", "1/3", "2/3", 0.1946], ["Sn", "2b", "1/3", "2/3", 0.7841]], "relaxed_in": "r²SCAN", "starting_structure": "a calculated one from the Materials Project"}, "values": {"band_gap_eV": 0.0}, "ground_state": {"method": "r²SCAN", "program": "dft", "energy_above_hull_meV_per_atom": 0, "band_gap_eV": 0.0, "band_gap_with_spin_orbit_eV": 0.0, "magnetic_order": "ferromagnetic", "kind_of_order_is_decided_in_this_method": false}, "notes_on_the_results": {"notes": ["The valence and conduction bands overlap, by at least 0.58 eV.", "Neither spin has a gap at the Fermi level in HSE06.", "The remaining notes are on the crystal's structure and ground state.", "Learned potentials relaxed some other structures of this formula and put them higher, and DFT didn't calculate them, so one may still be lower.", "The magnetic order is undecided, since the lowest states are too close to rank with confidence.", "Spin–orbit coupling takes the ground state's density of states at the Fermi level from 0.14 to 0.18 per eV per atom."]}, "run_times": {"this_property": ["HSE06 single point with band energies, 2 runs (6 atoms, 144 k-points, bands at 2 k-points, spin-polarised): 1.7 to 2.5 min each on 16 vCPUs.", "PBEsol+U single point, 2 runs (6 atoms, 18 k-points, spin-polarised): 7 to 8 s each on 4 vCPUs (AMD EPYC).", "PBEsol+U search for the lowest filling of the orbitals (6 atoms, 18 k-points, spin-polarised, light settings): 10 s on 4 vCPUs (AMD EPYC).", "Together these used 69 vCPU-minutes."]}}